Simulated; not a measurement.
{"formula": "SrDy2O4", "space_group": "Pnma", "property": "dielectric response", "method": {"name": "r²SCAN perturbation theory, at 0 K", "program": "our DFT code", "known_error": "In our tests against measurements, in r²SCAN, electronic permittivities of main-group and closed-shell compounds were typically 4% too high (65 crystals), and static ones under 20 were 4% off (85, mostly measured at room temperature); in oxides with 4f in the core, three electronic ones were within 7% and four static ones under 30 were 1 to 22% off."}, "notes": ["The indices and the reflectance, at normal incidence, hold well below the gap and above the vibrations, and the polarisability is by Clausius and Mossotti's relation. A single permittivity is a mean over directions, and the single index and the reflectance follow from the mean electronic permittivity. The principal indices are listed lowest first, and the birefringence is their spread.", "Tensors have x along a and y in the plane of a and b, and a Born tensor is that of the atom at its site's listed position, with a row for each direction of the field. An element's sites are numbered in the structure's order.", "The listed frequencies are harmonic, at Γ and transverse, with each degenerate set given once. Stability away from Γ wasn't calculated.", "The remaining notes are on the crystal's structure and ground state.", "Dy is calculated as trivalent, with its 4f electrons held in the core, so their moment and levels are left out. Its PAW file is pslibrary's, regenerated with an added f projector that was set by agreement with VASP.", "The gap in r²SCAN is usually too narrow, but the 4f levels that are left out, above all Pr's and Tb's, can really lie inside a wide gap, and make the real one narrower still."], "structure": {"cell": {"a": 10.054, "b": 3.409, "c": 11.91}, "sites": [["Sr", "4c", 0.2479, 0.25, 0.1496], ["Dy", "4c", 0.0765, 0.25, 0.8892], ["Dy", "4c", 0.0782, 0.25, 0.3883], ["O", "4c", 0.0739, 0.25, 0.5778], ["O", "4c", 0.2879, 0.25, 0.8247], ["O", "4c", 0.3738, 0.25, 0.5195], ["O", "4c", 0.4861, 0.25, 0.2836]], "relaxed_in": "r²SCAN", "starting_structure": "a calculated one from the Materials Project"}, "values": {"static_permittivity": 19.0, "electronic_permittivity": 3.9, "ionic_permittivity": 15.1, "refractive_index": 1.98, "principal_refractive_indices": [1.95, 1.976, 2.001], "birefringence": 0.051, "reflectance_below_the_gap": 0.108, "electronic_polarisability_Å3_per_formula_unit": 12.0, "static_permittivity_tensor": [[21.7, 0, 0], [0, 18.5, 0], [0, 0, 16.9]], "electronic_permittivity_tensor": [[3.8, 0, 0], [0, 4.0, 0], [0, 0, 3.9]], "born_charges_e": [{"site": "Sr", "mean": 2.48, "tensor": [[2.6, 0, 0.06], [0, 2.38, 0], [0.04, 0, 2.45]]}, {"site": "Dy1", "mean": 3.76, "tensor": [[3.52, 0, -0.23], [0, 4.19, 0], [-0.12, 0, 3.57]]}, {"site": "Dy2", "mean": 3.81, "tensor": [[3.46, 0, -0.18], [0, 3.98, 0], [-0.08, 0, 4.01]]}, {"site": "O1", "mean": -2.5, "tensor": [[-2.35, 0, 0.01], [0, -2.67, 0], [0.11, 0, -2.47]]}, {"site": "O2", "mean": -2.53, "tensor": [[-2.89, 0, -0.04], [0, -2.65, 0], [-0.06, 0, -2.04]]}, {"site": "O3", "mean": -2.49, "tensor": [[-2.36, 0, 0.01], [0, -2.61, 0], [-0.03, 0, -2.49]]}, {"site": "O4", "mean": -2.54, "tensor": [[-1.98, 0, 0.42], [0, -2.62, 0], [0.57, 0, -3.03]]}], "infrared_active_frequencies_cm-1": [61, 75, 76, 91, 98, 103, 125, 133, 147, 165, 182, 189, 207, 224, 254, 272, 275, 280, 285, 285, 346, 350, 370, 410, 430, 442, 471, 473, 540, 548, 595, 602], "permittivity_that_each_adds": [1.37, 0.04, 0.01, 0.04, 0.05, 0.0, 0.42, 0.62, 1.14, 0.61, 0.01, 0.01, 0.0, 0.34, 4.62, 1.01, 2.86, 0.03, 1.22, 0.1, 0.01, 0.01, 0.0, 0.25, 0.11, 0.18, 0.0, 0.01, 0.0, 0.0, 0.0, 0.02], "other_optical_frequencies_cm-1": [59, 63, 73, 76, 80, 84, 88, 89, 92, 99, 107, 109, 112, 123, 143, 149, 164, 165, 181, 193, 197, 200, 237, 263, 274, 288, 292, 298, 313, 317, 318, 334, 344, 353, 369, 371, 382, 386, 416, 428, 428, 430, 434, 436, 479, 484, 557, 609, 619], "highest_polar_longitudinal_frequency_cm-1": 625}, "ground_state": {"method": "r²SCAN", "program": "our DFT code", "energy_above_hull_meV_per_atom": 0, "magnetic_order_without_4f_moments": "none"}, "notes_on_the_results": {"notes": ["Of the 15.1 that the ions add to the mean permittivity, 4.62 comes from the vibration at 254 cm⁻¹ (kinetic energy 88% O and 10% Dy), 2.86 from that at 275 cm⁻¹ (79% O and 20% Dy) and 1.37 from that at 61 cm⁻¹ (74% Dy and 22% O). The polar vibrations' mean frequency, weighted by what each adds and taken over inverse squares, is 150 cm⁻¹.", "The lowest optical vibration's kinetic energy is 83% Dy and 11% Sr, and the highest one's 96% O.", "The structure's symmetry forbids piezoelectricity."]}, "run_times": {"this_property": ["Our DFT code, r²SCAN DFPT Γ-point phonons, permittivity and Born charges with their ground state (28 atoms, 24 k-points, 160-point k-mesh for the field's response in a reduced basis): 7.9 min on 16 vCPUs (AMD EPYC)."]}}